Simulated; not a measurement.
{"formula": "NaBa2PuO6", "space_group": "Fm-3m", "property": "relaxed structure and formation energy", "method": {"name": "r²SCAN", "program": "dft", "known_error": "On compounds of Pa to Cm in our tests, with or without rVV10, it missed over 50 measured formation enthalpies by 0.07 to 0.08 eV per atom and 147 volumes by 2.2% on average."}, "notes": ["A learned potential took the relaxation's first steps, and DFT finished it. No distortion of lower symmetry was looked for, except any that an order of spins or orbitals brings, so the crystal may be unstable against one.", "The values with spin–orbit coupling rest on a further run, with no atom moved and the spins started along c. All the others leave it out. With Pa to Cm we haven't tested the coupling's effect on the formation energy against measurement, and it can differ much between functionals and between programs.", "The hull is built from a list of measured and predicted phases of these elements, in the same method. Most of those were relaxed by a learned potential and then loosely by DFT, which in a few left the potential's cell as it was.", "In our tests the cohesive energies of Th to Cm missed by up to 1 eV per atom.", "The density takes Pu's mass number as 244.", "The formation energy is relative to bcc Na, bcc Ba, distorted δ-Pu (not its usual form, antiferromagnetic in r²SCAN, unlike the real metal) and O₂ molecules.", "A partly filled 5f shell has several states in r²SCAN, and a calculation can end in one that is up to 0.1 eV per atom above the lowest, with another gap and another ranking of the magnetic orders.", "The moments on plutonium are the spins alone, without the orbital moment, which opposes the spin and is usually as large or larger. The real moments on plutonium, and their order, may be quite different, or they may vanish.", "Plutonium has no stable isotope, so this crystal is radioactive.", "Its gap is called direct or indirect in the zone of the magnetic cell, which is twice as large as the crystal's primitive cell and folds its bands. r²SCAN puts the filled 5f levels of plutonium too high and the empty ones too low, so the real gap may be much wider than r²SCAN's, as it was by 1.5 to 2 eV in our tests of three dioxides.", "With spin–orbit coupling a gap in r²SCAN is usually too narrow, so it needn't be nearer the real one than the gap without.", "r²SCAN can choose the wrong magnetic order, or give one to a crystal that really has none."], "structure": {"cell": {"a": 8.522}, "sites": [["Na", "4a", 0, 0, 0], ["Ba", "8c", 0.25, 0.25, 0.25], ["Pu", "4b", 0.5, 0.5, 0.5], ["O", "24e", 0.2664, 0, 0]], "relaxed_in": "r²SCAN", "before_relaxation": {"source": "a guess, made by putting other elements into another crystal's structure, and relaxing or resizing it with learned potentials", "space_group": "Fm-3m", "cell": {"a": 8.521}, "sites": [["Na", "4a", 0, 0, 0], ["Ba", "8c", 0.25, 0.25, 0.25], ["Pu", "4b", 0.5, 0.5, 0.5], ["O", "24e", 0.2664, 0, 0]]}}, "values": {"formation_energy_eV_per_atom": -2.786, "energy_above_hull_meV_per_atom": 12, "cohesive_energy_eV_per_atom": 5.33, "band_gap_eV": 2.23, "gap_is_direct": true, "least_direct_gap_eV": 2.23, "density_g_per_cm3": 6.84, "volume_Å3_per_atom": 15.47, "magnetic_order": "antiferromagnetic", "kind_of_order_is_decided_in_this_method": true, "net_moment_μB_per_formula_unit": 0.0, "formation_energy_with_spin_orbit_eV_per_atom": -2.855, "band_gap_with_spin_orbit_eV": 1.55, "dimensions_of_bonding": 3, "is_polar": false, "nearest_neighbours_Å": {"Pu–O": 1.99, "Na–O": 2.27, "Ba–O": 3.02}, "neighbours": {"Na": "6 O at 2.27 Å [NaO₆ octahedron]", "Ba": "12 O at 3.02 Å [BaO₁₂ cuboctahedron]", "Pu": "6 O at 1.99 Å [PuO₆ octahedron]", "O": "1 Pu at 1.99 Å, 1 Na at 2.27 Å and 4 Ba at 3.02 Å"}, "shortest_distances_of_other_pairs_Å": {"Na–Ba": 3.69, "Ba–Pu": 3.69}, "lowest_mixture_of_other_formulas": [{"formula": "Ba2PuO5", "space_group": "C2/c", "share_of_atoms": 0.64, "formation_energy_eV_per_atom": -3.04, "structure_is_from": "Alexandria"}, {"formula": "Na5PuO6", "space_group": "C2/m", "share_of_atoms": 0.24, "formation_energy_eV_per_atom": -2.166, "structure_is_by_analogy": true}, {"formula": "BaO2", "space_group": "I4/mmm", "share_of_atoms": 0.12, "formation_energy_eV_per_atom": -2.087, "structure_is_from": "the Materials Project"}], "energy_above_that_mixture_meV_per_atom": -69}, "notes_on_the_results": {"notes": ["The lowest orders that were compared lie within 1 meV per magnetic atom of each other, so in this method the crystal would order only below about 10 K, if at all, unless other pairs of spins couple more strongly.", "Through its 6 O, Na shares faces with 8 Ba, and corners with 6 Pu. Through its 12 O, Ba shares faces with 4 Na, 6 Ba and 4 Pu, and corners with 12 Ba. Through its 6 O, Pu shares faces with 8 Ba, and corners with 6 Na.", "The crystal lies 12 meV per atom above another structure of this formula, one from Alexandria in space group P2_1/c. That structure has a formation energy of −2.797 eV per atom and 15.7 Å³ per atom, and is listed with 20 atoms in its primitive cell. On its own mesh of k-points, that structure's gap is 2.2 eV in r²SCAN (a full calculation may find another magnetic order, and a gap that differs by about 1 eV)."]}, "run_times": {"relaxation_and_ground_state": ["The learned potential PET-OMat, first guess at the structure, which DFT may not use (10 atoms): 7 s on 4 vCPUs (Intel Xeon).", "r²SCAN single point, 8 runs: from 7 s (10 atoms, 4×4×4 k-mesh, light settings) to 1.8 min (20 atoms, 108 k-points, spin-polarised) on 4 vCPUs (Intel Xeon), summing to 5.0 min.", "r²SCAN single point, 2 runs (20 atoms, 32 k-points, spin-polarised, light settings): 14 to 18 s each on 16 vCPUs.", "r²SCAN relaxation (10 atoms, 4×4×4 k-mesh, spin-polarised, 4 steps): 45 s on 4 vCPUs (Intel Xeon).", "r²SCAN single point with band energies, 3 runs (20 atoms, spin-polarised): from 22 s (36 k-points, bands at 14 k-points) to 51 s (108 k-points, bands at 50 k-points) on 16 vCPUs (Intel Xeon), summing to 1.9 min.", "r²SCAN+SOC single point with band energies, 2 runs (20 atoms, 36 k-points): 2.0 min (bands at 14 k-points) and 3.2 min (with a search for the band edges over many further k-points) on 16 vCPUs.", "Together these used 2.4 vCPU-hours."]}}